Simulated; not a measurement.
{"formula": "MnPd15Sn4", "space_group": "P4/mmm", "property": "Bader charges", "method": {"name": "r²SCAN, with Bader's analysis of the density", "program": "our DFT code", "known_error": "In our tests on over 100 crystals, our DFT code's and VASP's mean charges of an element differed by 0.01 e in the median, and by about 0.3 e at most, in perchlorates, where our DFT code's match a calculation with all the electrons."}, "notes": ["A Bader charge is not an oxidation state: in a salt it's usually smaller, and in an alloy it also counts how the atoms share the space.", "Our own script averages the atoms' charges, and gives any maximum of the density on a bond between two like atoms of a non-metal or metalloid to those atoms.", "Electrons between the atoms, as in an electride, count as an atom's unless the density has a maximum there.", "The values leave out spin–orbit coupling.", "The remaining notes are on the crystal's structure and ground state.", "r²SCAN can give a metal moments that are too large, or that the real one lacks, and can choose the wrong order."], "caution": "The crystal's structure or ground state is in some doubt; see the notes after the results.", "structure": {"cell": {"a": 3.994, "c": 19.81}, "sites": [["Mn", "1a", 0, 0, 0], ["Pd", "1c", 0.5, 0.5, 0], ["Pd", "2e", 0, 0.5, 0.5], ["Pd", "2h", 0.5, 0.5, 0.1975], ["Pd", "2h", 0.5, 0.5, 0.3989], ["Pd", "4i", 0, 0.5, 0.0964], ["Pd", "4i", 0, 0.5, 0.2976], ["Sn", "2g", 0, 0, 0.1956], ["Sn", "2g", 0, 0, 0.3986]], "relaxed_in": "r²SCAN", "starting_structure": "a calculated one from the Alexandria database"}, "values": {"mean_charges_e": {"Mn": 0.97, "Pd": -0.3, "Sn": 0.88}, "mean_basin_volumes_Å3": {"Mn": 11.1, "Pd": 16.2, "Sn": 15.4}}, "ground_state": {"method": "r²SCAN", "program": "our DFT code", "energy_above_hull_meV_per_atom": 9, "magnetic_order": "ferromagnetic", "kind_of_order_is_decided_in_this_method": false}, "notes_on_the_results": {"notes": ["The remaining notes are on the crystal's structure and ground state.", "The magnetic order is undecided, since the lowest states are too close to rank with confidence."]}, "run_times": {"this_property": ["Our DFT code, r²SCAN single point with Bader charges (20 atoms, 676 k-points, spin-polarised): 1.9 min on 16 vCPUs (Intel Xeon)."]}}